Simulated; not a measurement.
{"formula": "BaBiO3", "space_group": "P2_1/c", "property": "self-trapping of a carrier as a small polaron", "of": {"carrier": "hole"}, "method": {"name": "r²SCAN supercell at one k-point, searched from several distortions in PBEsol, with the carrier's self-interaction avoided by taking its energy from an orbital of the distorted, neutral cell and its forces from a run with a twentieth of it", "program": "VASP 6.6.1, with our DFT code for the permittivities", "known_error": "In 34 cases in oxides and halides, of which only three were free holes, it agreed with measurement on whether a carrier traps itself."}, "notes": ["Only a few of the crystal's bonds and sites were distorted, so a trap elsewhere isn't ruled out.", "The values leave out spin–orbit coupling."], "caution": "The crystal's structure or ground state is in some doubt; see the notes after the results.", "values": {"trapping_energy_eV": 0.0}, "structure": {"cell": {"a": 6.2, "b": 6.154, "c": 10.645, "beta": 125.31}, "sites": [["Ba", "4e", 0.243, 0.0103, 0.7491], ["Bi", "2a", 0, 0, 0], ["Bi", "2d", 0.5, 0, 0.5], ["O", "4e", 0.1871, 0.2455, 0.461], ["O", "4e", 0.2127, 0.7295, 0.4616], ["O", "4e", 0.3103, 0.0071, 0.2395]], "relaxed_in": "r²SCAN", "starting_structure": "a measured one from the Crystallography Open Database"}, "ground_state": {"method": "r²SCAN", "program": "our DFT code", "energy_above_hull_meV_per_atom": 0, "magnetic_order": "none"}, "notes_on_the_results": {"notes": ["The supercell has 80 atoms, and its images lie 12.3 Å apart. In that cell, at one mean-value k-point, away from Γ, VASP relaxed four starting distortions with PBEsol, in which none bound the hole, and then the likeliest of them with r²SCAN. In r²SCAN, at that k-point, the undistorted cell's highest filled orbital is 67% on O and 33% on Bi, counting only what lies within spheres about the atoms.", "No self-trapped hole was found. From the likeliest starting structure it spread too far to count as localised in both functionals, even when the forces that it exerts on the atoms were artificially increased. So the trapping energy is given as 0. A large polaron, wider than the cell, isn't ruled out.", "A starting distortion around a single atom was calculated for O, and for no other element. A lower state may have been missed, since the starting structures covered none of the two sites of Bi.", "The remaining notes are on the crystal's structure and ground state.", "In r²SCAN, a gap as narrow as this crystal's is often half the real one, or less."]}, "run_times": {"this_property": ["Our DFT code, r²SCAN single point (20 atoms, 36 k-points): 12 s on 4 vCPUs (AMD EPYC).", "Our DFT code, r²SCAN single point (20 atoms, 108 k-points): 12 s on 16 vCPUs (AMD EPYC).", "Our DFT code, r²SCAN DFPT Γ-point phonons, permittivity and Born charges with their ground state (20 atoms, 72 k-points, 384-point k-mesh for the density and further k-points of its own for the field's response): 4.7 min on 16 vCPUs (AMD EPYC).", "pydefect, finite-size charge corrections: 3 s on 4 vCPUs (Intel Xeon)."]}}